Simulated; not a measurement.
{"property": "formation energy and charge levels of a defect in a 2D semiconductor or insulator", "host": "monolayer MoS₂ (2H)", "formula": "MoS2", "defect": "Fe on a site of Mo", "symbol": "Fe_Mo", "series": ["Atoms on a site of Mo, in monolayer MoS₂, with what is put in changing", "Monolayers with Fe on the site of a cation, with the host changing", "Fe_Mo in monolayer MoS₂, with the biaxial strain changing"], "method": "Plane-wave PAW DFT in our DFT code, on a free-standing monolayer that repeats only in its plane, with no symmetry and no vibrations. r²SCAN+rVV10 made 82 rough relaxations in a cell of 48 sites at one k-point, from different sites, remade bonds, random moves and net spins, and from the lowest neutral shapes among 120 relaxations in the learned potential PET-MAD and in another. r²SCAN+rVV10 relaxed the lowest few at each charge in the main cell of 108 sites at Γ, and HSE06, which has no dispersion here, relaxed the lowest few of those, and each charge's shape at the next. r²SCAN+rVV10 also tried HSE06's lowest. rev-vdW-DF2 relaxed only r²SCAN+rVV10's lowest, or failing that HSE06's. Each of these three functionals has its own lattice, which is held. Forces were brought under 0.025 eV/Å. The charges from −2 to +2 were tried. The screened hybrid is a single point on HSE06's structure. It is r²SCAN with a share of exact exchange that follows the sheet's calculated screening, from 6% at short range to 100% at long range. Spin–orbit coupling is only in the values that name it, which are single points with any moment along the normal. Each listed charge's lowest state in the main cell was tested by our DFT code's search for lower electronic states. A charged cell is corrected to a lone defect by our own form of the dielectric-slab correction (after Komsa and others, Phys. Rev. X 4, 031044), with r²SCAN+rVV10's static polarisabilities and the far atoms' potentials. The large cell has 243 sites.", "lab_check_and_known_error": "This kind missed its lab check for levels, sites and ionisation energies, and passed it for the type of doping. The levels were measured by tunnelling in Mo and W dichalcogenides on substrates, while these sheets are free, and are themselves uncertain by 0.1 to 0.35 eV. With spin–orbit shifts added, HSE06's one-electron levels missed 21 measured depths by 0.30 eV on average (14% of the gap, against a mark of 10%), mostly by being shallower, and ordered 87% of clearly different pairs rightly. Its charge transition levels missed 12 by 0.29 eV (15%), the screened hybrid's by 0.27 (14%), and both ordered only 55% rightly. HSE06 had the measured type of doping in 24 of 26 cases, and the site, shape or spin in 10 of 14, some of them measured on thicker crystals, and two hosts' ionisation energies missed by 3% on average. Before doubtful measurements were set aside those were 25 of 29, 10 of 15 and, for three hosts, 6%. No formation energy was checked against a measurement. In r²SCAN+rVV10, and mostly in Mo and W dichalcogenides, a cell about twice as large moved formation energies and levels by 0.02 eV on average (under 1% of the mean energy or gap), though a shallow carrier's can move by 0.2. In that functional VASP repeated 49 formation energies to 0.02 eV on average (0.7% of their mean size), and 99 levels to under 0.01 eV (0.3% of the gap). In 59 cases from across this kind, a search with three times the starts found an HSE06 state that was over 0.1 eV lower (4% of a typical gap) at 10 of 195 charges, by up to 0.85 eV, though at none in a Mo or W dichalcogenide.", "definitions": "A defect counts as named while its guests stay near their sites and no other atom leaves its own by most of a bond. Other defects of the same atoms, such as swaps, weren't searched in full. Charge transition levels are thermodynamic, between the lowest shapes and spins found at each charge, and include the weakly screened energy of charging a sheet in vacuum. Of the band gaps, only the screened hybrid's and G₀W₀'s have that energy too, so a level just beyond another method's edge (a negative depth) can be inside a free sheet's gap. The screened hybrid's depths can be a few tenths of an eV too large, as its gap is mostly wider than G₀W₀'s and lacks spin–orbit coupling. A substrate or a dielectric would narrow the gap, and make donors and acceptors shallower. A carrier spreads over the cell if its mean weight on the outer half of the atoms is over 60% of that on all. A charge that is only such a carrier isn't counted, and a method that doesn't hold a charge has no value for its levels. A defect that is positive at mid-gap acts as a donor, and one that is negative as an acceptor, while a neutral one may still be a deep trap. There two charges are given where a level lies within 0.1 eV, and a neutral defect's spread carrier counts as given up. The screening length is 2π times the in-plane polarisability. One-electron levels are Kohn–Sham eigenvalues above that method's valence band, aligned by the far atoms with no charge correction. They're among the ten bands on either side of the last filled one, less those that spread over the cell. Without spin or spin–orbit coupling each holds two electrons. HSE06's solid reservoirs have r²SCAN+rVV10's cells, which are scaled to its own minimum unless they hold layers, chains or molecules. In a limit that is rich in one of the host's elements, the monolayer sets the other's, and no further compound is considered. A method in which the monolayer is unstable against its elements has no such limits. Heights count from the bent sheet, and nearest atoms are in Å from the defect's middle, with z along the normal. Moments are Hirshfeld's. A small v is a vacancy.", "notes": ["The functionals differ over magnetic metals, and HSE06 suits them least, so formation energies from metallic Fe are less sure, though the levels don't rest on that. In HSE06, r²SCAN+rVV10 and rev-vdW-DF2 that metal has 2.9, 2.6 and 2.1 μB, and a cohesion of 3.3, 4.9 and 5.0 eV an atom.", "Fe_Mo(+2) has opposed moments in HSE06, which favours them, so it may be a broken-symmetry stand-in for the true spin state. Its largest moment is 2.1 μB there, and 0.0 in r²SCAN+rVV10.", "Fe_Mo(+2) ended with other moments in the screened hybrid than it started with.", "Fe_Mo(+1) has opposed moments in HSE06, which favours them, so it may be a broken-symmetry stand-in for the true spin state. Its largest moment is 2.9 μB there, and 1.0 in r²SCAN+rVV10.", "Fe_Mo(0) has opposed moments in HSE06, which favours them, so it may be a broken-symmetry stand-in for the true spin state. Its largest moment is 3.5 μB there, and 1.4 in r²SCAN+rVV10.", "Fe_Mo(-1) has opposed moments in HSE06, which favours them, so it may be a broken-symmetry stand-in for the true spin state. Its largest moment is 3.5 μB there, and 2.3 in r²SCAN+rVV10.", "In the screened hybrid the charge -2 is stable over less than 0.15 eV, which is within the method's error."], "host_values": {"lattice_constants_Å": {"HSE06": [3.15], "r²SCAN+rVV10": [3.172], "rev-vdW-DF2": [3.17]}, "bonds_in_HSE06_Å": {"Mo–S": [2.39]}, "band_gap_eV": {"HSE06": 2.22, "screened hybrid": 2.75, "r²SCAN+rVV10": 1.77, "rev-vdW-DF2": 1.73, "r²SCAN+rVV10 with spin–orbit coupling": 1.73, "G₀W₀ from r²SCAN, on HSE06's structure": 2.49}, "valence_band_from_the_vacuum_eV": {"HSE06": -6.38, "screened hybrid": -6.66, "r²SCAN+rVV10": -6.16, "rev-vdW-DF2": -6.16, "r²SCAN+rVV10 with spin–orbit coupling": -6.12}, "static_screening_length_in_r²SCAN+rVV10_Å": 42.2, "formation_energy_eV_per_formula_unit": {"HSE06": -2.92, "r²SCAN+rVV10": -2.78, "rev-vdW-DF2": -2.68}}, "formation_energy_when_neutral_eV": {"from bcc Fe and bcc Mo": {"HSE06": 3.74, "r²SCAN+rVV10": 3.54, "rev-vdW-DF2": 3.0, "r²SCAN+rVV10 in the large cell": 3.54}, "on the two limits": "They are lower bounds, since a guest's own compounds with the host's elements may form first, which can raise them by several eV.", "Mo-rich, with Fe from bcc Fe": {"HSE06": 3.74, "r²SCAN+rVV10": 3.54, "rev-vdW-DF2": 3.0}, "S-rich, with Fe from bcc Fe": {"HSE06": 0.82, "r²SCAN+rVV10": 0.76, "rev-vdW-DF2": 0.33}}, "charge_with_the_Fermi_level_at_mid_gap": {"HSE06": "0", "screened hybrid": "0", "r²SCAN+rVV10": "0", "rev-vdW-DF2": "0"}, "charges_stable_within_the_gap": {"HSE06": [1, 0, -1], "screened hybrid": [1, 0, -1, -2]}, "charge_transition_levels": [{"transition": "(+2/+1)", "from_the_vacuum_eV": {"HSE06": -6.93, "screened hybrid": -6.7, "r²SCAN+rVV10": -6.68, "rev-vdW-DF2": -6.61, "r²SCAN+rVV10 with spin–orbit coupling": -6.68, "r²SCAN+rVV10 in the large cell": -6.7}, "above_the_valence_band_eV": {"HSE06": -0.55, "screened hybrid": -0.04, "r²SCAN+rVV10": -0.52, "rev-vdW-DF2": -0.45, "r²SCAN+rVV10 with spin–orbit coupling": -0.56, "r²SCAN+rVV10 in the large cell": -0.54}, "below_the_conduction_band_eV": {"HSE06": 2.78, "screened hybrid": 2.79, "r²SCAN+rVV10": 2.29, "rev-vdW-DF2": 2.18, "r²SCAN+rVV10 with spin–orbit coupling": 2.29, "r²SCAN+rVV10 in the large cell": 2.31}}, {"transition": "(+1/0)", "from_the_vacuum_eV": {"HSE06": -6.15, "screened hybrid": -5.9, "r²SCAN+rVV10": -5.78, "rev-vdW-DF2": -5.7, "r²SCAN+rVV10 with spin–orbit coupling": -5.78, "r²SCAN+rVV10 in the large cell": -5.78}, "above_the_valence_band_eV": {"HSE06": 0.23, "screened hybrid": 0.75, "r²SCAN+rVV10": 0.38, "rev-vdW-DF2": 0.46, "r²SCAN+rVV10 with spin–orbit coupling": 0.35, "r²SCAN+rVV10 in the large cell": 0.38}, "below_the_conduction_band_eV": {"HSE06": 1.99, "screened hybrid": 2.0, "r²SCAN+rVV10": 1.39, "rev-vdW-DF2": 1.26, "r²SCAN+rVV10 with spin–orbit coupling": 1.38, "r²SCAN+rVV10 in the large cell": 1.39}}, {"transition": "(0/-1)", "from_the_vacuum_eV": {"HSE06": -4.92, "screened hybrid": -4.89, "r²SCAN+rVV10": -4.8, "rev-vdW-DF2": -4.58, "r²SCAN+rVV10 with spin–orbit coupling": -4.8, "r²SCAN+rVV10 in the large cell": -4.8}, "above_the_valence_band_eV": {"HSE06": 1.45, "screened hybrid": 1.76, "r²SCAN+rVV10": 1.36, "rev-vdW-DF2": 1.58, "r²SCAN+rVV10 with spin–orbit coupling": 1.32, "r²SCAN+rVV10 in the large cell": 1.36}, "below_the_conduction_band_eV": {"HSE06": 0.77, "screened hybrid": 0.99, "r²SCAN+rVV10": 0.41, "rev-vdW-DF2": 0.14, "r²SCAN+rVV10 with spin–orbit coupling": 0.41, "r²SCAN+rVV10 in the large cell": 0.41}}, {"transition": "(-1/-2)", "from_the_vacuum_eV": {"HSE06": -3.99, "screened hybrid": -3.95, "r²SCAN+rVV10": -3.93, "rev-vdW-DF2": -3.79, "r²SCAN+rVV10 with spin–orbit coupling": -3.93, "r²SCAN+rVV10 in the large cell": -3.96}, "above_the_valence_band_eV": {"HSE06": 2.39, "screened hybrid": 2.71, "r²SCAN+rVV10": 2.23, "rev-vdW-DF2": 2.37, "r²SCAN+rVV10 with spin–orbit coupling": 2.19, "r²SCAN+rVV10 in the large cell": 2.2}, "below_the_conduction_band_eV": {"HSE06": -0.17, "screened hybrid": 0.04, "r²SCAN+rVV10": -0.46, "rev-vdW-DF2": -0.64, "r²SCAN+rVV10 with spin–orbit coupling": -0.46, "r²SCAN+rVV10 in the large cell": -0.43}}], "agreement_of_the_methods": "HSE06, r²SCAN+rVV10 and rev-vdW-DF2 agree on the sign of the formation energy from the elements, and span 0.74 eV, or 20% of the largest. HSE06, screened hybrid, r²SCAN+rVV10 and rev-vdW-DF2 agree on its charge at mid-gap. From the vacuum, the 4 functionals' (+2/+1) levels span 0.32 eV, or 14% of HSE06's gap. From the vacuum, the 4 functionals' (+1/0) levels span 0.45 eV, or 20% of HSE06's gap. From the vacuum, the 4 functionals' (0/-1) levels span 0.34 eV, or 15% of HSE06's gap. From the vacuum, the 4 functionals' (-1/-2) levels span 0.20 eV, or 9% of HSE06's gap.", "states": [{"charge": 2, "method": "HSE06", "net_spin_μB": 0, "structure": "One Fe lies on a site of Mo, with 6 S at 2.31 Å and 6 Mo at 3.17 Å.", "largest_moments_μB": ["Fe 2.11", "Mo -0.20", "Mo -0.20", "Mo -0.20", "Mo -0.20", "Mo -0.20", "Mo -0.20"], "Bader_charges_e": ["Fe +0.84"], "one_electron_levels_in_the_gap_eV": {"HSE06": ["0.99 (×2): up, empty, 57% on Mo, 37% on S, 6% on Fe", "1.12: up, empty, 64% on Mo, 31% on S, 6% on Fe", "1.17 (×2): up, empty, 71% on S, 24% on Fe, 5% on Mo", "1.21: down, empty, 46% on Mo, 33% on Fe, 21% on S", "1.92 (×2): down, empty, 52% on Fe, 25% on S, 24% on Mo", "1.98: down, empty, 80% on Mo, 20% on S"], "r²SCAN+rVV10 with spin–orbit coupling": ["0.60 (×2): empty", "0.70 (×2): empty", "0.76 (×2): empty", "1.29 (×2): empty", "1.32 (×2): empty"]}, "charge_correction_eV": 3.0, "nearest_atoms": ["Fe 0.00 0.00 0.00", "S -1.53 -0.88 1.49", "S -1.53 -0.88 -1.49", "S 0.00 1.76 1.49", "S 0.00 1.76 -1.49", "S 1.53 -0.88 1.49", "S 1.53 -0.88 -1.49", "Mo 1.58 2.74 0.00", "Mo -1.58 -2.74 0.00", "Mo -1.58 2.74 0.00", "Mo -3.17 0.00 0.00", "Mo 1.58 -2.74 0.00", "Mo 3.17 0.00 0.00"]}, {"charge": 1, "method": "HSE06", "net_spin_μB": 1, "structure": "One Fe lies 0.09 Å sideways from a site of Mo, with 6 S at 2.31 (×4) and 2.48 (×2) Å and 6 Mo at 3.11 (×2), 3.16 (×2) and 3.25 (×2) Å.", "largest_moments_μB": ["Fe 2.88", "Mo -0.29", "Mo -0.29", "Mo -0.28", "Mo -0.28", "Mo -0.25", "Mo -0.25"], "Bader_charges_e": ["Fe +1.01"], "one_electron_levels_in_the_gap_eV": {"HSE06": ["0.10: up, filled, 82% on S, 12% on Fe, 6% on Mo", "1.14 (×2): up, empty, 55% on S, 32% on Mo, 14% on Fe", "1.20: up, empty, 59% on Mo, 36% on S, 5% on Fe", "1.41: up, empty, 64% on Mo, 31% on S", "1.96: down, empty, 43% on Mo, 40% on Fe, 17% on S", "2.02: down, empty, 78% on Mo, 21% on S"], "r²SCAN+rVV10 with spin–orbit coupling": ["0.33: filled", "0.78: empty", "0.92: empty", "0.95: empty", "1.15: empty", "1.19: empty", "1.24: empty", "1.38: empty", "1.69: empty"]}, "charge_correction_eV": 0.74, "nearest_atoms": ["Fe 0.00 0.00 0.00", "S -0.06 1.75 1.51", "S 1.49 -0.92 1.51", "S 1.49 -0.92 -1.51", "S -0.06 1.75 -1.51", "S -1.68 -0.97 -1.54", "S -1.68 -0.97 1.54", "Mo 3.11 -0.05 0.00", "Mo 1.52 2.72 0.00", "Mo -1.64 2.70 0.00", "Mo 1.51 -2.77 0.00", "Mo -3.25 -0.07 0.00", "Mo -1.69 -2.78 0.00"], "next_states_found": [{"higher_by_eV": {"HSE06": 0.14}, "net_spin_μB": 1, "structure": "One Fe lies 0.10 Å sideways from a site of Mo, with 6 S at 2.28 (×2) and 2.31 (×4) Å and 6 Mo at 3.10 (×2), 3.15 (×2) and 3.28 (×2) Å. Its moments are opposed (a broken-symmetry state), so this isn't a true gap between multiplets."}, {"higher_by_eV": {"HSE06": 0.4}, "net_spin_μB": 3, "structure": "One Fe lies 0.21 Å sideways from a site of Mo, with 6 S at 2.29 (×2), 2.32 (×2) and 2.52 (×2) Å and 6 Mo at 3.00, 3.05, 3.10, 3.25, 3.34 and 3.43 Å."}]}, {"charge": 0, "method": "HSE06", "net_spin_μB": 2, "structure": "One Fe lies on a site of Mo, with 6 S at 2.43 Å and 6 Mo at 3.18 Å.", "largest_moments_μB": ["Fe 3.47", "Mo -0.32", "Mo -0.32", "Mo -0.32", "Mo -0.32", "Mo -0.32", "Mo -0.32"], "Bader_charges_e": ["Fe +1.15"], "one_electron_levels_in_the_gap_eV": {"HSE06": ["0.24 (×2): up, filled, 82% on S, 12% on Fe, 6% on Mo", "1.37 (×2): up, empty, 59% on Mo, 36% on S", "1.67: up, empty, 65% on Mo, 31% on S", "0.05: down, filled, 50% on Mo, 36% on S, 14% on Fe", "2.09: down, empty, 79% on Mo, 21% on S"], "r²SCAN+rVV10 with spin–orbit coupling": ["0.56 (×2): filled", "1.06: empty", "1.26: empty", "1.32: empty", "1.47: empty", "1.54: empty", "1.60: empty"]}, "nearest_atoms": ["Fe 0.00 0.00 0.00", "S 0.00 1.87 -1.55", "S 1.62 -0.93 1.55", "S 1.62 -0.93 -1.55", "S 0.00 1.87 1.55", "S -1.62 -0.93 1.55", "S -1.62 -0.93 -1.55", "Mo 1.57 2.77 0.00", "Mo -3.18 -0.03 0.00", "Mo -1.61 -2.74 0.00", "Mo -1.57 2.77 0.00", "Mo 1.61 -2.74 0.00", "Mo 3.18 -0.03 0.00"], "next_states_found": [{"higher_by_eV": {"HSE06": 0.27}, "net_spin_μB": 2, "structure": "One Fe lies on a site of Mo, with 6 S at 2.31 (×4) and 2.48 (×2) Å and 6 Mo at 3.14 (×2), 3.19 (×2) and 3.21 (×2) Å. Its moments are opposed (a broken-symmetry state), so this isn't a true gap between multiplets."}, {"higher_by_eV": {"HSE06": 0.46}, "net_spin_μB": 2, "structure": "One Fe lies 0.10 Å sideways from a site of Mo, with 6 S at 2.29 Å and 6 Mo at 3.08 (×2), 3.21 (×2) and 3.25 (×2) Å."}]}, {"charge": -1, "method": "HSE06", "net_spin_μB": 3, "structure": "One Fe lies 0.07 Å sideways from a site of Mo, with 6 S at 2.42 Å and 6 Mo at 3.14 (×2), 3.17 (×2) and 3.24 (×2) Å.", "largest_moments_μB": ["Fe 3.53", "Mo -0.34", "Mo -0.34", "Mo -0.26", "Mo -0.26", "S 0.08", "S 0.08"], "Bader_charges_e": ["Fe +1.18"], "one_electron_levels_in_the_gap_eV": {"HSE06": ["0.36: up, filled, 81% on S, 13% on Fe, 6% on Mo", "0.46: up, filled, 82% on S, 12% on Fe, 6% on Mo", "0.80: up, filled, 59% on Mo, 37% on S", "1.58: up, empty, 57% on Mo, 38% on S, 5% on Fe", "1.69: up, empty, 64% on Mo, 32% on S", "0.15 (×2): down, filled, 62% on Mo, 30% on S, 9% on Fe", "0.43: down, filled, 53% on Mo, 31% on S, 16% on Fe"], "r²SCAN+rVV10 with spin–orbit coupling": ["0.24: filled", "0.32: filled", "0.72 (×2): filled", "0.82: filled", "1.22: empty", "1.53: empty", "1.66: empty"]}, "charge_correction_eV": 0.78, "nearest_atoms": ["Fe 0.00 0.00 0.00", "S 0.07 1.87 1.54", "S 0.07 1.87 -1.54", "S 1.65 -0.88 1.54", "S 1.65 -0.88 -1.54", "S -1.60 -0.93 -1.56", "S -1.60 -0.93 1.56", "Mo -3.14 -0.01 0.00", "Mo -1.58 -2.72 0.00", "Mo -1.48 2.80 0.00", "Mo 1.68 -2.69 0.00", "Mo 3.24 0.06 0.00", "Mo 1.68 2.78 0.00"], "next_states_found": [{"higher_by_eV": {"HSE06": 0.34}, "net_spin_μB": 3, "structure": "One Fe lies 0.17 Å sideways from a site of Mo, with 6 S at 2.30 (×4) and 2.48 (×2) Å and 6 Mo at 3.04 (×2), 3.20 (×2) and 3.31 (×2) Å."}, {"higher_by_eV": {"HSE06": 0.7}, "net_spin_μB": 5, "structure": "One Fe lies 0.18 Å sideways from a site of Mo, with 6 S at 2.26 (×2), 2.33 (×2) and 2.53 (×2) Å and 6 Mo at 3.03, 3.09, 3.12, 3.29, 3.31 and 3.40 Å."}]}, {"charge": -2, "method": "HSE06", "net_spin_μB": 4, "structure": "One Fe lies on a site of Mo, with 6 S at 2.42 (×4) and 2.43 (×2) Å and 6 Mo at 3.14 (×2) and 3.21 (×4) Å.", "largest_moments_μB": ["Fe 3.61", "Mo -0.30", "Mo -0.30", "S 0.13", "S 0.13", "Mo 0.13", "Mo 0.12"], "Bader_charges_e": ["Fe +1.21"], "one_electron_levels_in_the_gap_eV": {"HSE06": ["0.54: up, filled, 81% on S, 13% on Fe, 6% on Mo", "0.64: up, filled, 82% on S, 12% on Fe, 6% on Mo", "0.95: up, filled, 57% on Mo, 39% on S", "1.04: up, filled, 60% on Mo, 36% on S", "1.79: up, empty, 61% on Mo, 34% on S", "0.33: down, filled, 56% on Mo, 33% on S, 12% on Fe", "0.45: down, filled, 59% on Mo, 29% on S, 11% on Fe", "0.69: down, filled, 50% on Mo, 32% on S, 18% on Fe"], "r²SCAN+rVV10 with spin–orbit coupling": ["0.23: filled", "0.40: filled", "0.52: filled", "0.90: filled", "0.95: filled", "1.00: filled", "1.03: filled", "1.54: empty"]}, "charge_correction_eV": 3.1, "nearest_atoms": ["Fe 0.00 0.00 0.00", "S 1.61 -0.93 1.54", "S 1.61 -0.93 -1.54", "S -1.59 -0.98 -1.55", "S 0.06 1.87 -1.55", "S -1.59 -0.98 1.55", "S 0.06 1.87 1.55", "Mo -1.50 2.76 0.00", "Mo -3.14 -0.08 0.00", "Mo 1.61 -2.78 0.00", "Mo 3.21 -0.01 0.00", "Mo 1.65 2.76 0.00", "Mo -1.57 -2.81 0.00"], "next_states_found": [{"higher_by_eV": {"HSE06": 0.29}, "net_spin_μB": 4, "structure": "One Fe lies 0.09 Å sideways from a site of Mo, with 6 S at 2.30 (×4) and 2.47 (×2) Å and 6 Mo at 3.13 (×2), 3.18 (×2) and 3.27 (×2) Å."}, {"higher_by_eV": {"HSE06": 0.35}, "net_spin_μB": 6, "structure": "One Fe lies 0.10 Å sideways from a site of Mo, with 6 S at 2.37 (×2) and 2.46 (×4) Å and 6 Mo at 3.11 (×2), 3.20 (×2) and 3.31 (×2) Å."}]}], "lowest_neutral_shapes_of_the_search": [{"method": "r²SCAN+rVV10, roughly, in the small cell", "above_the_lowest_eV": 0.0, "net_spin_μB": 2, "structure": "One Fe lies 0.12 Å sideways from a site of Mo, with 6 S at 2.28 (×4) and 2.31 (×2) Å and 6 Mo at 3.08 (×2), 3.22 (×2) and 3.29 (×2) Å."}, {"method": "r²SCAN+rVV10, roughly, in the small cell", "above_the_lowest_eV": 0.08, "net_spin_μB": 2, "structure": "One Fe lies 0.20 Å sideways from a site of Mo, with 6 S at 2.28 (×3), 2.31, 2.47 and 2.56 Å and 6 Mo at 3.00, 3.06, 3.11, 3.27 (×2) and 3.39 Å."}, {"method": "r²SCAN+rVV10, roughly, in the small cell", "above_the_lowest_eV": 1.74, "net_spin_μB": 2, "structure": "One S lies 1.26 Å inwards and 0.47 Å sideways from a site of S, with 1 Fe at 2.05 Å, 1 S at 2.12 Å and 2 Mo at 2.31 Å. One Fe lies 0.20 Å along the normal and 0.68 Å sideways from a site of Mo, with 5 S at 2.05, 2.21 (×2) and 2.25 (×2) Å and 4 Mo at 2.69 (×2) and 3.27 (×2) Å. From it, that site's other neighbours are 1 S at 3.34 Å. Those two sites are 2.41 Å apart."}], "run_times": ["r²SCAN+rVV10 single point in our DFT code (48 atoms): 16 s on 4 vCPUs (AMD EPYC).", "r²SCAN+rVV10 rough relaxations of the search, up to eight in turn, in our DFT code, 19 runs (48 atoms): 35 to 902 s each on 4 vCPUs (AMD EPYC).", "relaxations with a learned potential, and not DFT (48 atoms): 13 s on one shared H100.", "relaxations with the learned potential PET-MAD, and not DFT (48 atoms): 162 s on 16 vCPUs (AMD EPYC).", "r²SCAN+rVV10 single point in our DFT code, 7 runs (108 atoms): 25 to 72 s each on 16 vCPUs (AMD EPYC).", "r²SCAN+rVV10 relaxation in our DFT code, 19 runs (108 atoms): 40 to 380 s each on 16 vCPUs (AMD EPYC, AMD EPYC 9755).", "HSE06 single point in our DFT code (108 atoms): 13 s on one H200.", "HSE06 relaxation in our DFT code, 6 runs (108 atoms): 15 to 27 s each on one H100.", "HSE06 relaxation in our DFT code, 15 runs (108 atoms): 11 to 33 s each on one H200.", "HSE06 search for a lower electronic state in our DFT code, 2 runs (108 atoms): 45 to 58 s each on one H100.", "HSE06 search for a lower electronic state in our DFT code, 5 runs (108 atoms): 40 to 59 s each on one H200.", "r²SCAN+rVV10 search for a lower electronic state in our DFT code, 6 runs (108 atoms): 197 to 1,341 s each on 16 vCPUs (AMD EPYC, Intel Xeon).", "screened hybrid single point in our DFT code (108 atoms): 24 s on one H200.", "screened hybrid single point with a search for a lower electronic state in our DFT code, 4 runs (108 atoms): 100 to 116 s each on one H200.", "rev-vdW-DF2 single point in our DFT code (108 atoms): 21 s on 16 vCPUs (AMD EPYC).", "rev-vdW-DF2 relaxation with a search for a lower electronic state in our DFT code, 5 runs (108 atoms): 36 to 124 s each on 16 vCPUs (AMD EPYC).", "r²SCAN+rVV10 spin–orbit single point in our DFT code (108 atoms): 11 s on one H200.", "r²SCAN+rVV10 spin–orbit single point with a search for a lower electronic state in our DFT code (108 atoms): 20 s on one H100.", "r²SCAN+rVV10 single point in our DFT code (243 atoms): 13 s on one H100.", "r²SCAN+rVV10 relaxation in our DFT code, 4 runs (243 atoms): 21 to 33 s each on one H200.", "r²SCAN+rVV10 spin–orbit single point with a search for a lower electronic state in our DFT code, 4 runs (108 atoms): 33 to 41 s each on one H200.", "r²SCAN+rVV10 relaxation in our DFT code (243 atoms): 31 s on one H100.", "screened hybrid single point with a search for a lower electronic state in our DFT code (108 atoms): 91 s on one H100."]}